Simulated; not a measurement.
{"formula": "Sr3La3Ge4", "space_group": "Amm2", "property": "Bader charges", "method": {"name": "r²SCAN, with Bader's analysis of the density", "program": "our DFT code", "known_error": "In our tests on over 100 crystals, our DFT code's and VASP's mean charges of an element differed by 0.01 e in the median, and by about 0.3 e at most, in perchlorates, where our DFT code's match a calculation with all the electrons."}, "notes": ["Sites are numbered by element in the order of the structure's list, and are given only where an element's atoms differ by 0.05 e or more.", "A Bader charge is not an oxidation state: in a salt it's usually smaller, and in an alloy it also counts how the atoms share the space.", "Our own script averages the atoms' charges, and gives any maximum of the density on a bond between two like atoms of a non-metal or metalloid to those atoms.", "Electrons between the atoms, as in an electride, count as an atom's unless the density has a maximum there."], "caution": "The crystal's structure or ground state is in some doubt; see the notes after the results.", "structure": {"cell": {"a": 4.62, "b": 11.346, "c": 11.563}, "sites": [["Sr", "2a", 0, 0, 0], ["Sr", "4e", 0.5, 0.2474, 0.0786], ["La", "2a", 0, 0, 0.6575], ["La", "4d", 0, 0.1732, 0.3303], ["Ge", "2b", 0.5, 0, 0.2244], ["Ge", "2b", 0.5, 0, 0.4451], ["Ge", "4e", 0.5, 0.1144, 0.8223]], "relaxed_in": "r²SCAN", "starting_structure": "a calculated one from the Alexandria database"}, "values": {"mean_charges_e": {"Sr": 1.17, "La": 1.11, "Ge": -1.64}, "charges_of_unlike_sites_e": {"Sr1": 1.26, "Sr2": 1.12, "La1": 1.17, "La2": 1.08, "Ge1": -1.66, "Ge2": -1.61, "Ge3": -1.66}, "mean_basin_volumes_Å3": {"Sr": 22.5, "La": 29.8, "Ge": 35.5}, "electrons_outside_the_atoms_per_formula_unit": 0.27}, "ground_state": {"method": "r²SCAN", "program": "our DFT code", "energy_above_hull_meV_per_atom": 80, "magnetic_order": "antiferromagnetic"}, "notes_on_the_results": {"notes": ["The density has maxima away from the nuclei, whose 0.27 electrons per formula unit belong to no atom.", "The remaining notes are on the crystal's structure and ground state.", "Only some starts reach its moments, and DFT often gives such a metal moments that the real one lacks, so this one's may not be real."]}, "run_times": {"this_property": ["Our DFT code, r²SCAN single point with Bader charges, 2 runs (20 atoms, 144 k-points, spin-polarised): 10 to 12 min each on 16 vCPUs (Intel Xeon)."]}}